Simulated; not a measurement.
{"formula": "Eu7H12Cl2", "space_group": "P-6", "property": "magnetic ordering temperature, exchange couplings and magnons", "method": {"name": "r²SCAN+U (U = 5.4 eV on Eu) linear response, with a classical Monte Carlo", "program": "The DFT code and UppASD 6.0.2", "known_error": "It gave 0.5 to 2.9 times the measured one, and came within a quarter for none."}, "notes": ["These values belong to the calculated collinear order, which may well not be the real one, and another order would have others.", "The spins are turned slightly, with all the electrons free to relax, and the energy is mapped on E = −Σ J e·e over pairs of unit vectors, so a positive J favours parallel spins.", "The model leaves out anisotropy, which can hold a collinear order against a small gain.", "The Curie–Weiss temperature is much rougher than an ordering temperature, and can have the wrong sign where couplings compete.", "A coupling's neighbours are the number of such pairs that an atom of its first site has, on average.", "With the same couplings, quantum spins S would have mean-field and Curie–Weiss temperatures (S + 1)/S times as large as these classical ones.", "The model leaves out the spins' dipolar energy, which matters where they order at a few kelvin.", "With a U the couplings and magnons may still be too strong. Classical spins order too low, which can hide that in the temperature.", "An element's sites are numbered as they come in the structure.", "The remaining notes are on the crystal's structure and ground state.", "r²SCAN can make the volume of a compound of divalent Eu 5% too small.", "r²SCAN puts europium's filled 4f states too high, so the real gap may be much wider than r²SCAN's.", "r²SCAN can choose the wrong magnetic order, or give one to a crystal that really has none."], "caution": "Some of these results are doubtful; see the notes after them.", "values": {"curie_temperature_K": null, "mean_field_temperature_K": null, "curie_weiss_temperature_K": 4.3, "model_keeps_the_order": false, "magnon_bandwidth_meV": null, "mean_spins_with_what_they_induce_μB": {"Eu1": 7.0, "Eu2": 7.0, "Eu3": 7.0}, "chief_couplings": [{"pair": "Eu1–Eu2", "distance_Å": 3.56, "neighbours": 3, "J_meV": 2.43}, {"pair": "Eu1–Eu2", "distance_Å": 5.22, "neighbours": 6, "J_meV": -0.55}, {"pair": "Eu1–Eu1", "distance_Å": 3.82, "neighbours": 2, "J_meV": 1.56}, {"pair": "Eu2–Eu2", "distance_Å": 3.82, "neighbours": 2, "J_meV": 0.72}, {"pair": "Eu2–Eu2", "distance_Å": 4.06, "neighbours": 2, "J_meV": -0.48}, {"pair": "Eu3–Eu3", "distance_Å": 3.82, "neighbours": 2, "J_meV": -0.06}, {"pair": "Eu2–Eu3", "distance_Å": 3.93, "neighbours": 2, "J_meV": -0.4}, {"pair": "Eu2–Eu3", "distance_Å": 3.98, "neighbours": 2, "J_meV": -0.33}, {"pair": "Eu1–Eu3", "distance_Å": 3.94, "neighbours": 6, "J_meV": -0.16}]}, "structure": {"cell": {"a": 9.683, "c": 3.821}, "sites": [["Eu", "1a", 0, 0, 0], ["Eu", "3j", 0.4097, 0.1094, 0], ["Eu", "3k", 0.1161, 0.7161, 0.5], ["H", "3j", 0.1203, 0.2768, 0], ["H", "3j", 0.4268, 0.3693, 0], ["H", "3k", 0.0492, 0.4376, 0.5], ["H", "3k", 0.2163, 0.1131, 0.5], ["Cl", "1c", "1/3", "2/3", 0], ["Cl", "1f", "2/3", "1/3", 0.5]], "relaxed_in": "r²SCAN", "starting_structure": "a guess, made by putting other elements into another crystal's structure, and relaxing or resizing it with learned potentials"}, "ground_state": {"method": "r²SCAN", "program": "dft", "energy_above_hull_meV_per_atom": 0, "magnetic_order": "ferromagnetic"}, "notes_on_the_results": {"notes": ["Europium's couplings are weak, so they can be sensitive to the PAW data, to the U, and to the orbitals on which that acts, which here are orthogonalised pseudo-atomic ones.", "In this calculation it is an insulator.", "All of one atom's couplings add up to: Eu1 +6.66, Eu2 +1.51, Eu3 −1.13 meV. The model fades them out between 7 and 14 Å, and each sum is of the faded ones, though the chief couplings are given whole.", "Cooled in UppASD, the model ends in another collinear order, 1.3 meV per spin below this order. That gain is 69.6% of the cooled state's energy. In that state the Eu2–Eu3 pairs at 3.93 Å that are parallel in this order have a mean cosine of −1.00, and the Eu2–Eu3 pairs at 3.98 Å that are parallel in this order have a mean cosine of −1.00.", "In a classical Monte Carlo (UppASD) the cooled state orders at 5.5 K, against 20 K in mean field. Since that state isn't the collinear order that was calculated, neither of its temperatures is given as a value. Couplings from small turns may not hold so far from the calculated order, so they suggest only that turning some spins would lower it.", "The response is on a k-mesh of 72 points, with a smearing of 0.05 eV."]}, "run_times": {"this_property": ["r²SCAN+U single point (21 atoms, 63 k-points, spin-polarised, light settings): 30 s on 4 vCPUs (Intel Xeon).", "r²SCAN+U single point with exchange couplings (21 atoms, 72 k-points, spin-polarised): 16 min on 16 vCPUs (Intel Xeon).", "UppASD, classical Heisenberg Monte Carlo temperature scan with the model's ground state (7 spins and 930 couplings per cell, supercells of some thousands of spins): 3.4 min on 2 vCPUs (AMD EPYC).", "Together these used 4.4 vCPU-hours."]}}